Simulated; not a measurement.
{"formula": "Na2NiCrF7", "space_group": "Imma", "property": "phonon spectrum", "method": {"name": "harmonic phonons by finite displacements in r²SCAN+U", "program": "Our DFT code for the forces and phonopy 4.13 for the interpolation, with our own scripts for the force constants and sums", "known_error": "In our tests of r²SCAN, 11 of 136 crystals with a measured structure had an imaginary mode, and in 7 crystals whose lowest mode was at 20i to 73i cm⁻¹, VASP's lay within 9 cm⁻¹ of it."}, "notes": ["The force constants are from frozen waves at 5 distinct wavevectors, on a superlattice that is at least 14 Å across.", "The LO–TO splitting is from Born charges and ε∞ found by perturbation theory in our DFT code with PBEsol+U, on the crystal as relaxed in PBEsol+U, with a U of 2.8 eV on Cr and 6.2 eV on Ni, so the longitudinal modes and the highest frequency are less sure than the rest.", "The optical frequencies at Γ are without the shift of the longitudinal modes.", "The zone's boundary is listed only where a wave doubles the cell.", "The forces are those of its calculated ferrimagnetic order at 0 K.", "The dispersion's lines are in the reciprocal axes of the conventional cell, and run from Γ up to the wave that doubles the primitive cell. A point with * is interpolated, which is least sure for the lowest branches, and can make a real mode imaginary. At ζ = 0 the longitudinal modes have their shift for that direction.", "A negative frequency is an imaginary one.", "Wavevectors q are in the reciprocal axes of the conventional cell. After ≡ comes the shortest equivalent one.", "The remaining notes are on the crystal's structure and ground state.", "In our tests on five chlorides and bromides, the gap in r²SCAN with a U was up to 1.5 eV too narrow. We have tested no fluoride, whose gap may be several eV too narrow.", "r²SCAN+U can choose the wrong magnetic order, or give one to a crystal that really has none."], "caution": "Some of these results are doubtful; see the notes after them.", "values": {"has_imaginary_modes": true, "most_imaginary_frequency_cm-1": -38, "most_imaginary_at": "q = (0, 0, 1) ≡ (0, 1, 0)", "highest_frequency_cm-1": 647, "optical_frequencies_at_gamma_cm-1": [21, 34, 38, 54, 100, 101, 105, 111, 117, 122, 122, 124, 129, 132, 138, 148, 150, 153, 160, 178, 179, 183, 185, 187, 190, 203, 204, 206, 221, 241, 242, 242, 242, 246, 248, 250, 270, 278, 291, 293, 307, 317, 322, 324, 373, 376, 407, 431, 433, 440, 444, 455, 490, 502, 502, 503, 548, 558, 563, 576, 579, 582, 600], "highest_longitudinal_frequency_at_gamma_cm-1": 639, "frequencies_at_zone_boundary_cm-1": {"q = (0, 0, 1) ≡ (0, 1, 0)": [-38, 21, 37, 67, 79, 84, 94, 95, 102, 111, 112, 115, 118, 120, 127, 139, 140, 142, 144, 152, 153, 156, 161, 162, 172, 176, 191, 203, 209, 218, 221, 233, 233, 248, 251, 254, 258, 271, 276, 277, 281, 284, 299, 304, 316, 322, 342, 347, 376, 382, 400, 404, 443, 462, 464, 485, 488, 509, 526, 532, 541, 550, 599, 600, 637, 640], "q = (1/2, 0, 1/2)": [-13, 29, 37, 44, 59, 70, 83, 86, 93, 100, 117, 123, 126, 126, 135, 135, 142, 142, 144, 149, 154, 163, 168, 171, 178, 183, 191, 198, 207, 213, 220, 224, 237, 248, 254, 259, 261, 266, 272, 273, 276, 294, 297, 310, 317, 317, 321, 341, 363, 372, 414, 425, 443, 449, 480, 495, 501, 502, 525, 537, 560, 563, 577, 588, 609, 647], "q = (0, 1/2, 1/2)": [17, 42, 63, 71, 72, 73, 73, 80, 94, 99, 103, 108, 110, 112, 122, 135, 135, 139, 146, 154, 160, 164, 183, 185, 186, 188, 192, 194, 201, 218, 223, 224, 234, 239, 240, 246, 250, 257, 272, 273, 288, 290, 306, 309, 312, 320, 323, 346, 370, 394, 405, 433, 447, 448, 450, 490, 517, 517, 525, 526, 559, 573, 581, 604, 614, 615], "q = (1/2, 1/2, 0)": [21, 21, 57, 57, 71, 71, 81, 81, 95, 95, 110, 110, 122, 122, 139, 139, 140, 140, 144, 144, 163, 163, 168, 168, 177, 177, 189, 189, 212, 212, 226, 226, 238, 238, 256, 256, 266, 266, 274, 274, 283, 283, 301, 301, 309, 309, 348, 348, 369, 369, 419, 419, 453, 453, 486, 486, 505, 505, 512, 512, 561, 561, 595, 595, 627, 627]}, "dispersion_cm-1": {"(ζ, 0, 0)": {"ζ = 0": [0, 0, 0, 21, 34, 40, 54, 100, 101, 105, 111, 120, 122, 122, 124, 129, 132, 148, 149, 153, 154, 160, 178, 179, 183, 187, 190, 203, 204, 206, 209, 221, 241, 242, 242, 246, 248, 249, 262, 270, 278, 291, 293, 307, 317, 322, 324, 373, 376, 407, 432, 433, 440, 444, 455, 490, 502, 503, 540, 548, 558, 563, 576, 582, 600, 639], "ζ = 1/2*": [-24, 36, 37, 47, 52, 61, 79, 93, 99, 105, 106, 114, 118, 122, 128, 138, 147, 148, 149, 156, 161, 162, 164, 171, 171, 180, 187, 196, 200, 209, 216, 241, 243, 244, 244, 252, 263, 266, 267, 273, 286, 289, 302, 304, 312, 315, 332, 355, 362, 381, 410, 423, 447, 459, 481, 493, 500, 504, 515, 527, 539, 563, 587, 602, 619, 641], "ζ = 1": [-38, 21, 37, 67, 79, 84, 94, 95, 102, 111, 112, 115, 118, 120, 127, 139, 140, 142, 144, 152, 153, 156, 161, 162, 172, 176, 191, 203, 209, 218, 221, 233, 233, 248, 251, 254, 258, 271, 276, 277, 281, 284, 299, 304, 316, 322, 342, 347, 376, 382, 400, 404, 443, 462, 464, 485, 488, 509, 526, 532, 541, 550, 599, 600, 637, 640]}, "(0, ζ, 0)": {"ζ = 0": [0, 0, 0, 21, 38, 54, 69, 100, 101, 105, 117, 118, 122, 124, 129, 132, 133, 138, 148, 150, 153, 160, 179, 181, 183, 185, 190, 203, 204, 204, 206, 221, 241, 242, 242, 246, 248, 249, 250, 277, 278, 291, 293, 307, 317, 322, 344, 373, 376, 407, 431, 433, 440, 444, 455, 490, 502, 503, 504, 558, 563, 576, 579, 582, 600, 634], "ζ = 1/2*": [13, 35, 48, 58, 71, 80, 84, 86, 87, 106, 111, 113, 122, 123, 126, 135, 137, 138, 147, 149, 153, 154, 157, 174, 177, 187, 194, 198, 214, 218, 219, 225, 230, 241, 245, 250, 254, 257, 277, 280, 283, 287, 292, 297, 313, 317, 344, 363, 375, 402, 410, 418, 448, 452, 453, 485, 497, 516, 521, 528, 545, 569, 589, 601, 618, 637], "ζ = 1": [-38, 21, 37, 67, 79, 84, 94, 95, 102, 111, 112, 115, 118, 120, 127, 139, 140, 142, 144, 152, 153, 156, 161, 162, 172, 176, 191, 203, 209, 218, 221, 233, 233, 248, 251, 254, 258, 271, 276, 277, 281, 284, 299, 304, 316, 322, 342, 347, 376, 382, 400, 404, 443, 462, 464, 485, 488, 509, 526, 532, 541, 550, 599, 600, 637, 640]}, "(0, 0, ζ)": {"ζ = 0": [0, 0, 0, 34, 38, 39, 54, 101, 105, 111, 117, 122, 122, 124, 124, 132, 138, 139, 150, 152, 153, 160, 178, 179, 185, 187, 188, 190, 204, 204, 206, 221, 241, 242, 242, 242, 246, 249, 250, 270, 279, 291, 293, 307, 322, 324, 326, 376, 376, 422, 431, 433, 440, 444, 455, 490, 502, 502, 538, 548, 563, 576, 579, 582, 600, 608], "ζ = 1/2*": [22, 44, 52, 52, 58, 63, 70, 85, 101, 103, 113, 117, 117, 122, 129, 129, 135, 139, 139, 156, 156, 157, 176, 181, 185, 188, 189, 193, 208, 213, 226, 226, 235, 239, 240, 247, 257, 266, 273, 277, 278, 294, 296, 297, 314, 316, 325, 357, 363, 408, 410, 418, 443, 451, 458, 497, 500, 506, 542, 548, 550, 556, 588, 598, 615, 619], "ζ = 1": [-38, 21, 37, 67, 79, 84, 94, 95, 102, 111, 112, 115, 118, 120, 127, 139, 140, 142, 144, 152, 153, 156, 161, 162, 172, 176, 191, 203, 209, 218, 221, 233, 233, 248, 251, 254, 258, 271, 276, 277, 281, 284, 299, 304, 316, 322, 342, 347, 376, 382, 400, 404, 443, 462, 464, 485, 488, 509, 526, 532, 541, 550, 599, 600, 637, 640]}}, "density_of_states": {"bin_width_cm-1": 40, "percent_of_modes": [2, 7, 10, 13, 10, 8, 11, 8, 3, 3, 3, 4, 5, 4, 4, 3, 0], "percent_imaginary": 0.8}, "mean_frequency_cm-1": null, "zero_point_energy_meV_per_atom": null, "vibrational_entropy_J_per_K_mol_atoms": null, "isochoric_heat_capacity_J_per_K_mol_atoms": null}, "structure": {"cell": {"a": 7.161, "b": 10.209, "c": 7.404}, "sites": [["Na", "4a", 0, 0, 0], ["Na", "4c", 0.25, 0.25, 0.25], ["Ni", "4d", 0.25, 0.25, 0.75], ["Cr", "4b", 0, 0, 0.5], ["F", "4e", 0, 0.25, 0.8576], ["F", "8h", 0, 0.0899, 0.2708], ["F", "16j", 0.1989, 0.1156, 0.5615]], "relaxed_in": "r²SCAN+U (U = 2.4 eV on Ni and 1 eV on Cr)", "starting_structure": "a measured one from the Crystallography Open Database"}, "ground_state": {"method": "r²SCAN+U", "program": "our DFT code", "energy_above_hull_meV_per_atom": 2, "magnetic_order": "ferrimagnetic", "kind_of_order_is_decided_in_this_method": false}, "notes_on_the_results": {"notes": ["There are imaginary modes at 2 of the 5 wavevectors that were calculated. The lowest calculated mode is 38i cm⁻¹ at the zone-boundary point q = (0, 0, 1) ≡ (0, 1, 0). It has 52% of its kinetic energy on Na and 42% on F. Na moves furthest. So the crystal would distort at 0 K, unless zero-point motion prevents it. Heat can make such a structure stable, which harmonic phonons can't show.", "The sums over the modes don't count as values, since they need every mode to be real. With every imaginary mode, which is 0.8% of all, taken as a real one of the same size, the sums over the zone give a mean frequency of 270 cm⁻¹, a zero-point energy of 50.2 meV per atom, and at 298 K an entropy of 26.4 and a heat capacity of 21.1 J/(K·mol of atoms). The lowest gap in the spectrum runs from 433 to 440 cm⁻¹.", "The remaining notes are on the crystal's structure and ground state.", "The magnetic order is undecided, since the lowest states are too close to rank with confidence."]}, "run_times": {"this_property": ["Our DFT code, r²SCAN+U single point (22 atoms, 4×4×4 k-mesh, spin-polarised): 36 s on 4 vCPUs (AMD EPYC).", "Our DFT code, r²SCAN+U single point, 92 runs (spin-polarised): from 20 s (22 atoms, 4×4×4 k-mesh) to 64 s (44 atoms, 32 k-points) on 16 vCPUs, summing to 64 min.", "Our DFT code, PBEsol+U single point (22 atoms, 45 k-points, spin-polarised): 18 s on 4 vCPUs (AMD EPYC).", "Our DFT code, PBEsol+U single point (22 atoms, 144 k-points, spin-polarised): 14 s on 16 vCPUs (AMD EPYC).", "Our DFT code, PBEsol+U relaxation (22 atoms, 45 k-points, spin-polarised, 5 steps): 11 s on 16 vCPUs (AMD EPYC).", "Our DFT code, PBEsol+U single point with band energies, 2 runs (22 atoms, 144 k-points, spin-polarised): 15 s (bands at 54 k-points) and 16 s (bands at 35 k-points) on 16 vCPUs (AMD EPYC).", "Our DFT code, PBEsol+U DFPT permittivity and Born charges with their ground state (22 atoms, 45 k-points, further k-points of its own for the field's response, spin-polarised): 40 s on 16 vCPUs (AMD EPYC).", "phonopy, phonon spectrum and thermal properties from given force constants (22 atoms): 6 s on 4 vCPUs (AMD EPYC).", "phonopy, phonon density of states from given force constants (22 atoms): 3 s on 4 vCPUs (AMD EPYC).", "phonopy, phonon dispersion from given force constants (22 atoms): 3 s on 4 vCPUs (AMD EPYC).", "Together these used 18 vCPU-hours."]}}